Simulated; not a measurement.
{"series": "La on As's site in different crystals", "what_changes": "the host, in order of its band gap", "about": "These values are gathered from the members' own records, and the series may have further members that aren't given here. A pair of members is compared in the methods that have both. The methods disagree on it if two put it in opposite orders, each by more than any stated margin, and it's otherwise too close to tell if one is within that margin. Signs are counted likewise. A percentage is null where the mean size is within the margin. Agreement between methods doesn't show that they're right.", "quantities": [{"quantity": "formation energy from the elements at 0 K, with the Fermi level in mid-gap, in eV", "methods_and_checks": ["The guest comes from its element at 0 K, and any atom that it replaces returns to its own, so no compound limits their chemical potentials. The Fermi level is in the middle of HSE06's gap, and each method has its own lowest charge there. The elements have r²SCAN's structures and magnetic orders in each method, but for weak moments and moves worth under 0.05 eV, and any change that r²SCAN found in a larger supercell is added in each. Unless it's noted otherwise, the r²SCAN and rev-vdW-DF2 values are VASP's, shifted by our DFT code's difference from it on single points in r²SCAN. The HSE06 value comes from the same code and supercells as its levels, with no dispersion forces. The rev-vdW-DF2 value comes from single points in VASP on r²SCAN's structures and spins, at each charge within 0.5 eV of the lowest in r²SCAN. HSE06's and rev-vdW-DF2's formation energies haven't been checked against measurements."], "members": [{"member": "As2Se3 (C2/m)", "note": "HSE06's value rests on elemental La, and a hybrid is poorly suited to a metal with partly filled d bands.", "r²SCAN+rVV10": -5.0, "HSE06": -5.06, "rev-vdW-DF2": -3.98}, {"member": "As2Se3 (P2_1/c)", "r²SCAN+rVV10": -4.46, "rev-vdW-DF2": -4.0}], "agreement": {"margin": 0.1, "all methods": {"on_each_member's_sign": {"agree": 2, "disagree": 0}, "on_each_pair's_order": {"agree": 0, "disagree": 0, "too_close_to_tell": 1}}, "rev-vdW-DF2 against r²SCAN+rVV10": {"on_each_member's_sign": {"agree": 2, "disagree": 0}, "on_each_pair's_order": {"agree": 0, "disagree": 0, "too_close_to_tell": 1}, "mean_difference": 0.74, "mean_absolute_difference_as_percent_of_the_mean_size": 15.6, "mean_absolute_difference_in_changes_between_members_as_percent_of_their_mean_size": 103.7}}}]}